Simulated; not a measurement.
{"molecule": "AsH2Ph", "what": "The cross section and rate for the ionisation of phenylarsine by electrons, with its polarisability, in the gas", "formula": "C6H7As", "ligands": {"Ph": "phenyl"}, "about": "Each species is calculated as one molecule in vacuum, in its lowest form found. Molecules are chosen to fill series, and some have never been made.", "series": ["The ions of MH2Ph, in the gas", "The ions of AsPhX2, in the gas", "The ions of AsH2X, in the gas"], "method": {"structure": "The lowest form found of the neutral, a singlet, from starts that the learned potential OrbMol-v2 proposed. It was relaxed in ωB97X-D3(BJ), in PySCF.", "cross_section": "The binary-encounter-Bethe (BEB) model of Kim and Rudd (Phys. Rev. A 50, 3954), a formula with no fitted constant, on the binding and kinetic energies of Hartree–Fock orbitals from PySCF 2.15.1. Those are in def2-TZVP. The level with the largest share (100%) of the orbital that ωB97X-D3(BJ)'s ion lacks is moved to ωB97M-V's vertical ionisation energy, as is any that lies above that, and the others keep Hartree–Fock's energies, which are often too deep. The rates depend strongly on those levels, so they're rougher than the peak. It's the total over all the ions that a collision gives, but leaves out excitation followed by autoionisation. Orbitals of like energies are listed together. Atoms beyond Ne have that basis uncontracted, and SBKJC core potentials, after Huo and Kim (Chem. Phys. Lett. 319, 576). Ionisation from those cores is left out.", "on_G₀W₀'s_levels": "The same sum, on ωB97X-D3(BJ)'s orbitals in that basis, with their binding energies from PySCF's G₀W₀ (density-fitted, by analytic continuation), and with no level moved. Each estimates a band of the photoelectron spectrum, without spin–orbit coupling, though beyond about 20 eV a real band often breaks up into satellites. Levels that DFT puts deeper than 40 eV only keep DFT's energies, and are marked so. A level's make-up is Löwdin's, in the free atoms' orbitals.", "dipole_and_polarisability": "ωB97M-V without its VV10 term, in PySCF, with all electrons in x2c-TZVPPall and diffuse functions. The polarisability is the electronic part alone, from the dipole in small static fields."}, "checks_against_measurements": ["On 13 measured peak cross sections of main-group molecules (etchants, CO2 and halides of Si, Ga, Ge and Sn), BEB on Hartree–Fock's levels is off by a mean of 1.54 Å² (20.6%), and it misses the limits that were set beforehand (20% in values, 50% in their differences, and 85% of those with the right sign). Its mean signed error is -9.8%, and its largest is 3.71 Å². Its differences between related molecules are 38% off, and 10 of the 11 that are clearly not zero have the right sign. On those 13, BEB on G₀W₀'s levels is off by 22.7%, and misses the limits too. On 7 more (alcohols, oxides of nitrogen and C2H2), which are too few to judge, the two are off by 12.5% and 20.6%, or 16.1% and 19.5% with a rough value for SiMe4.", "The rates, and the cross sections away from the peak, aren't checked.", "On 240 measured photoelectron bands up to 20 eV, of 50 small closed-shell molecules with no metal (matched in order), G₀W₀ is off by a mean of 0.24 eV (1.6%) and at most 1.0 eV, which passes the limit of 3% that was set beforehand. On 58 measured first bands of closed shells, many with heavy atoms, G₀W₀ is off by a mean of 0.15 eV (1.3%) and at most 0.5 eV, which passes the limit of 3% that was set beforehand. Radicals' aren't checked.", "On 16 measured polarisabilities (of hydrides, halides, three metallocenes and OsO4), ωB97M-V is off by a mean of 0.31 Å³ (3.6%), which passes the limit of 6% that was set beforehand, as do its trends. It had no case like this one, so this counts as unchecked."], "vertical_ionisation_energy_eV": {"ωB97M-V": 9.15, "PBE0-D3(BJ)": 9.07, "r²SCAN-D4": 8.96, "B2GP-PLYP-D3(BJ)": 9.23, "CCSD(T)": 9.32}, "Hartree–Fock_orbitals_[binding_eV,kinetic_eV,electrons]": [[9.3, 27.9, 4, "moved to the ionisation energy"], [9.9, 17.1, 2], [12.4, 30.1, 2], [13.1, 18.8, 2], [13.6, 37.2, 2], [14.2, 19.8, 2], [15.0, 32.5, 2], [16.0, 32.2, 2], [17.1, 36.2, 4], [18.9, 26.4, 2], [21.4, 28.9, 2], [22.5, 38.6, 2], [23.3, 24.6, 2], [27.7, 41.3, 4], [31.4, 38.9, 2], [305.9, 435.9, 12]], "BEB_cross_section_Å²": {"10 eV": 0.309, "12 eV": 1.41, "15 eV": 3.37, "20 eV": 7.06, "30 eV": 12.3, "50 eV": 16.4, "70 eV": 17.1, "100 eV": 16.3, "200 eV": 12.7, "500 eV": 7.3, "1000 eV": 4.4}, "its_peak": {"eV": 69, "Å²": 17.1}, "BEB_rate_coefficient_for_Maxwellian_electrons_m³_per_s": {"kT = 2 eV": {"value": 6.7e-16, "with_the_methods'_highest_and_lowest_ionisation_energies": [6.3e-16, 7.3e-16]}, "kT = 3 eV": {"value": 4.7e-15, "with_the_methods'_highest_and_lowest_ionisation_energies": [4.5e-15, 5e-15]}, "kT = 5 eV": {"value": 2.7e-14, "with_the_methods'_highest_and_lowest_ionisation_energies": [2.6e-14, 2.8e-14]}, "kT = 10 eV": {"value": 1.3e-13, "with_the_methods'_highest_and_lowest_ionisation_energies": [1.3e-13, 1.3e-13]}}, "on_G₀W₀'s_levels": {"G₀W₀_levels_[binding_eV,kinetic_eV,electrons,make-up]": [[9.3, 29.7, 4, "94% C 2p"], [9.7, 18.7, 2, "65% As 4p"], [11.5, 31.0, 2, "50% C 2p, 25% As 4p"], [12.4, 18.4, 2, "39% H 1s, 31% As 4p"], [12.4, 37.7, 2, "68% C 2p, 30% H 1s"], [13.1, 22.1, 2, "74% C 2p"], [13.7, 32.7, 2, "62% C 2p, 24% H 1s"], [14.6, 33.0, 2, "72% C 2p, 25% H 1s"], [15.4, 36.8, 4, "68% C 2p"], [17.1, 26.7, 2, "56% C 2p, 28% H 1s"], [19.0, 33.8, 2, "46% C 2p, 21% C 2s"], [19.8, 39.2, 2, "51% C 2p, 30% C 2s"], [20.5, 21.6, 2, "38% As 4s, 28% C 2p"], [23.6, 41.5, 4, "58% C 2s, 26% C 2p"], [26.5, 39.4, 2, "72% C 2s"], [279.9, 435.4, 12, "99% C 1s", "DFT's"]], "BEB_cross_section_Å²": {"10 eV": 0.281, "12 eV": 1.39, "15 eV": 3.78, "20 eV": 8.03, "30 eV": 14.0, "50 eV": 18.3, "70 eV": 18.9, "100 eV": 18.0, "200 eV": 13.9, "500 eV": 7.97, "1000 eV": 4.79}, "its_peak": {"eV": 67, "Å²": 18.9}, "BEB_rate_coefficient_for_Maxwellian_electrons_m³_per_s": {"kT = 2 eV": 7e-16, "kT = 3 eV": 5.1e-15, "kT = 5 eV": 3e-14, "kT = 10 eV": 1.4e-13}, "agreement": "Its first level, at 9.27 eV, is 1% above ωB97M-V's vertical ionisation energy. Its peak is 11% above that on Hartree–Fock's levels, and its rate at kT = 3 eV is 9% above theirs."}, "in_ωB97M-V": {"dipole_moment_D": 0.91, "mean_polarisability_Å³": 15.3}, "atoms_in_ωB97X-D3(BJ)_Å": "As 0.000 0.000 0.000; H -0.507 0.786 -1.199; H -1.057 0.596 0.917; C -2.304 -1.670 -0.803; C -2.940 -2.881 -1.075; C -2.241 -4.085 -0.947; C -0.905 -4.073 -0.548; C -0.269 -2.857 -0.276; C -0.961 -1.648 -0.401; H -2.857 -0.732 -0.904; H -3.988 -2.887 -1.389; H -2.742 -5.034 -1.160; H -0.353 -5.011 -0.447; H 0.780 -2.853 0.037", "run_times": ["ωB97X-D3(BJ) relaxations of a neutral species, with its vibrations, and its single points in four functionals and with spin–orbit coupling, and its ions at that structure, its Hartree–Fock orbitals and its dipole in small fields, in PySCF (14 atoms): 451 s on 8 vCPUs (AMD EPYC).", "ωB97X-D3(BJ) single points of a neutral and its cation, with the neutral's Hartree–Fock orbitals and G0W0 levels, in PySCF (14 atoms): 112 s on 4 vCPUs (AMD EPYC)."]}